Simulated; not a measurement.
{"film": "HfN", "face": "HfN(100)", "precursor": "Hf(N(CH3)2)4", "co_reactants": ["NH3"], "about": "A calculated cycle of thermal atomic layer deposition (ALD), in growth on one face of the film itself, so it says nothing of nucleation on another material. Its values are calculated, and use a measurement only where they say so. The precursor and the process may never have been tried, and volatility wasn't calculated. * marks an adsorbed species, (g) a gas and (s) a solid. Formulas show which atoms are joined, and no multiple bonds.", "caveat": "In rev-vdW-DF2's tests of this slab with Cl, CO and an adatom, a finer k-mesh than the energies' moved an energy of adsorption by up to 0.02 eV (1.1%), a wider cell (where the site was the same) by 0.01 eV (0.6%), and more held layers by 0.07 eV (3.0%), where the percentages are of those energies' mean size. Its low work function can bring the program's warning of density in the vacuum, but 7.5 Å more vacuum moved the energies of NH₃, NH₂ and Br by at most 0.001 eV (0.1% of their binding). Vibrations are taken on a rigid slab, so by the reduced mass the stretch of a bond to one of its N, other than H's, can be a quarter or more too low.", "series": ["Thermal ALD on HfN(100) with NH3, in which the metal's precursor changes", "Thermal ALD on HfN(100) from Hf(N(CH3)2)4, in which the co-reactant changes", "Thermal ALD from Hf(N(CH3)2)4 and NH3, in which the film or its face changes"], "conditions": "Hf(N(CH3)2)4 at 10 Pa for 2 s, then NH3 at 100 Pa for 10 s, each followed by 5 s in vacuum.", "method": {"slab": "The slab was cut from the crystal at rev-vdW-DF2's lattice (a = 4.529 Å), and is 6.9 Å thick, with its lowest 50% of atoms held and Hf and N outermost. In rev-vdW-DF2 it had the lowest surface energy of 6 endings with the film's own formula, of 6 low-index faces that aren't polar, each in its smallest cell.", "dft": "Plane-wave PAW DFT in our DFT code. Each adsorbed fragment and each step was calculated alone on a slab about 11 to 14 Å wide. Learned potentials proposed poses and paths, and rev-vdW-DF2 gave the structures and the adsorbates' harmonic vibrations. r²SCAN+rVV10, optB88-vdW and RPBE are single points on those. optB88-vdW is close kin to rev-vdW-DF2, so their agreement shows little. RPBE has no dispersion, and can leave a molecule unbound on those structures, which acts as a false barrier to its landing, so its kinetics means little for bulky precursors.", "network": "The steps were listed by rule: the loss of each ligand, the scissions of small fragments, chosen transfers of H and of ligands, and the ways to volatile products. A step outside that list may be faster. A metal complex or silane that any of our cycles doses is taken only in the pose in which it lands, even where a step makes it on the face. Some have a form that is lower by 0.2 to about 2 eV, so such a step can be far too slow. A larger ligand breaks down only by the one or two routes that a rough search with the learned potential PET-MAD found easiest, and takes H in one order. That choice matters: for one Ru precursor, adding other cycles' carbon fragments cut the growth 7 to 600 times, and the precursor's own deposition thousands of times. On a nitride the metal can also take one NH3, or a fragment of it, which may have fewer H as ligands leave. It keeps that while its other ligands leave in one assumed order. The metal and its N then join a nitride as at a kink, bare or with one adsorbed O, or in the further run with one halogen, and nitrides can grow in every run. No N bridges two adsorbed metal atoms, and the slab's own N can be bonded to, but leaves only by way of the solid. An amine or a hydrazine gives the metal N only by breaking on the face. For crowding, species with only N, H and the metal count as a co-reactant's, whichever reactant brought their N.", "rates": "Harmonic transition-state theory, on the adsorbates' own modes less a saddle's lowest, with those under 50 cm⁻¹ raised to that, and ideal gases with their full entropy. There's no tunnelling, and equivalent paths count once. Diffusion and a molecule's landing in its adsorbed state are assumed to have no barrier. An atom joins or leaves a solid, with no barrier, as a bare adatom. On a flat face a lone one usually lies well above the solid, so the last ligand may leave more easily at a real step or island. A metal atom can also do so with one of the face's O, as at a kink, and in a further run with one halogen. Either can give etching, which may or may not be real. Where DFT's layers of a compound film's own elements, or of Al or Zn, gather into islands, atoms also pass straight between those and the solids, which can speed etching as well as growth, though a step's values are a lone adatom's. Other atoms first have to leave theirs.", "simulation": "Our own mean-field rate equations, with 15 sites a nm² and nothing fitted to measurements, ran from the clean face for up to 100 cycles. Residues can go on building up for thousands, so even a growth that isn't marked as still changing may later fall, or stop. By-products never return, one with a metal, Si or B but no C or H leaves no faster than its vapour pressure in that functional allows (where it isn't also a reactant, and the calculated solids and 100 Pa of O2 can make it up; RPBE's is often many powers of ten above the others', and can give false etching), and the face keeps its structure. In a cycle, residues stay on top and block the face, and a solid that their chemical potentials favour is only noted. The precursor was also run by itself, on the steps that all its cycles on this face share, and once more with its metal's carbides, nitrides, oxides and phosphides free to grow and one atomic layer of the film within reach. Any carbon of its own can also become graphite, with no barrier, in a third such run, and in no other. In those three its own O, and its N except on a nitride, are crowded as its other fragments are. No other solid has a surface of its own, so the model can miss the growth of an oxide that ends a real window. The cycles ended sooner only where they repeated exactly, or were very slow to integrate. Any others are marked as still changing if their deposit varied by over 5% plus 0.005 atoms a nm² in the last 30, unless they swing. A swing's mean can depend on the time steps. The metal and each calculated compound of the film's two elements can grow, with no barrier to nucleation or to mixing, though a bare metal atom reaches a compound only through its pure solid, and one atomic layer of the earlier film can react in each cycle, or in the whole of a reactant's run by itself. Many windows rest on that depth. Bare foreign adatoms that are under 1e-20 a site name no solid, unless the face also holds islands of them, or bare carbon chains.", "crowding": "A fragment's binding weakens as in DFT's layers of it, or of one with the same two or more atoms other than H, and steeply beyond the densest, which a small cell can make too sharp for a large ligand. Any other, and NH3, is raised by the layer's spreading pressure times its van der Waals footprint, and if it's volatile by at most its binding. Any attraction in DFT's layers is left out, unless single atoms gather into islands. A gas with a calculated vapour pressure counts as volatile above 1e-4 Pa, a sharp switch that can itself start or stop the growth. Only this cycle's own layers lend their curves, so another cycle on this face may crowd the same fragment differently. A molecule that may lie on top of the layer takes almost no room, so one that evaporates slowly can pile up past a layer. A metal complex's saddle is raised as its reactants are, and any other by the mean of its two sides. There are no hydrogen bonds between unlike species, so NH3 and H2O are hindered too much. In 5678 of our rev-vdW-DF2 calculations of a fragment or a saddle in a layer of another, made after this rule was chosen, the mean rise was 0.52 eV, and 0.80 eV by this rule, whose mean error was 0.50 eV (77% of the rises' mean size). 40% of those layers were of O, CO, Cl or F, and 75% on pure metals. A full layer can jam, since a step's products need their whole size in it, which can give a false lack of growth. Growth can be very sensitive to those sizes: making one residue 7% smaller cut one cycle's a hundredfold, and giving fragments that differ only in H their own sizes, in place of one, moved some onsets by over 200 K, in several functionals alike. The model also assumes that H crowds only H, that bare metal atoms crowd only each other, that a co-reactant's own O, N, halogen, Si, B, Al or Zn species crowd only each other (but for O beside a halide or oxide precursor), and that all the rest crowd each other. In DFT's layers those groups do crowd each other. The assumption stands in for a real layer's defects and for reactions on top of it, so the groups' amounts can add up to more than a real face holds. One further run has a single group. Where a layer was calculated in two cells, and its lone fragment binds more strongly in the wider one than in the narrower, that gain is left out, as is any smaller repulsion."}, "checks_against_measurements": ["This model missed our pass mark against published processes (70% of each outcome right, and temperatures within 50 K, better than guessing their median and 75% in order). So did an earlier version, whose cases guided its changes. It ran at its own doses, on flat faces, and is fitted to no case, but wasn't built blind to any. Growth counted, self-limited or not, at any temperature that the paper tried, unless one foreign solid stayed favoured. The figures are rev-vdW-DF2's. Its new cases are too few for a pass. Of 6 processes that grew the metal, it grew it in 3, but all of those are just old cases with one more dose. In 6 that grew an oxide or a nitride, it grew no metal, but nothing else either. For 7 precursors, its temperatures of decomposition were a mean 219 K from the published ones (42% of the absolute temperature; +162 K with its sign), or 120 K (23%; +40 K) if their carbon can become graphite, against 85 K for guessing their median. Many of the published ones are only upper bounds, and one is disputed. On the old cases, which are no test of the changes, it grew the metal in 19 of the 24 that did (RPBE in 4, and rev-vdW-DF2 in 2 if every adsorbate crowds every other), and wrongly in 3 of the 11 that didn't. It was off by 78 K (16%; +58 K) in 18 lowest reported temperatures of growth, against 47 K for guessing, and by 267 K (50%; +255 K) in 8 of decomposition, or 126 K (24%; +37 K) with graphite, against 86 K. Temperatures outside 50 to 650 °C count as those ends, and without graphite 9 of the 15 precursors didn't decompose below 650 °C. Most of the processes that grew the metal burn the ligands of Ru, Rh or Ir, and none confirms the model's growth from a chloride, or of a silicide or an aluminide.", "The model also missed our pass mark on published processes for Co, Cu, Ni, Pt, W and four nitrides, with no silicide or aluminide among them. They were listed beforehand, but the model was then changed after runs on closely related cycles, and a few weren't calculated. In rev-vdW-DF2 it grew the metal in 13 of 15 that did (7 if every adsorbate crowds every other, and 4 in RPBE), though two of those were only a Cu precursor's own decomposition. The count stayed at 13 until more of nitrogen's steps were added, which made it 14, but that came after these results had been seen, so the gain is no test. It grew the metal in just 2 of 12 more that had been set aside as poorer tests. It grew a conducting nitride in 2 of 10 that did, and only from 450 °C. Of 28 that gave an oxide, another nitride or nothing, it wrongly grew the conductor in 11 (4 with that crowding), and nothing in 14. With O₂ or O₃ as the only co-reactant, all 12 processes of Co, Cu, Ni and W really gave oxides, but it gave the metal in 7. It was off by a mean 122 K (23% of the absolute temperature; +89 K with its sign) in 11 lowest reported temperatures of growth, most of all on the nitrides, against 79 K for guessing their median. In 11 temperatures of decomposition, many only bounds and none on Cu or Ni, it was off by 264 K (51%; +264 K), or 135 K (26%; +84 K) with graphite, against 66 K. Those figures count as 650 °C the 2 that didn't grow below that, and the 7 that didn't decompose (1 with graphite).", "Against the tabulated enthalpies of 26 whole reactions of 12 precursors (halides, carbonyls and RuO₄), for each molecule of precursor, the mean absolute error was 1.57 eV (47% of the mean size) in rev-vdW-DF2, 1.59 (47%) in r²SCAN+rVV10, 1.94 (57%) in optB88-vdW and 1.76 (52%) in RPBE. Every one was too far uphill in every method, so the methods' spread doesn't show this error. VASP repeated three of them in all but RPBE, and was a further 0.05 to 0.36 eV uphill (2% to 13% of the error). In rev-vdW-DF2, 93 differences between them of over 0.3 eV (5.1 on average) were 15% off, and 95% had the right sign. So rev-vdW-DF2 missed our pass mark (0.5 eV and 15%). For 3 that burn two precursors' ligands, the mean absolute error was 5.53 eV (8.9% of the mean size) in rev-vdW-DF2, 4.46 (7.1%) in r²SCAN+rVV10, 5.67 (9.1%) in optB88-vdW and 4.88 (7.8%) in RPBE. So rev-vdW-DF2 missed our pass mark (the same).", "Against 15 barriers of small molecules on Ru, Rh, Ir and NiAl, derived from measurements (three are those of functionals that match molecular beams, one of them RPBE), the mean absolute error was 0.41 eV (46% of the mean size) in rev-vdW-DF2, 0.50 (55%) in r²SCAN+rVV10, 0.35 (39%) in optB88-vdW and 0.16 (18%) in RPBE. On average rev-vdW-DF2 put the 7 from the gas 0.56 eV (77%) too low, the 5 splittings on the surface 0.29 eV (31%) too low and the 3 recombinations 0.28 eV (22%) too high. In rev-vdW-DF2, 29 differences between them of over 0.2 eV (0.87 on average) were 58% off, and 86% had the right sign. So rev-vdW-DF2 missed our pass mark (0.2 eV and 25%, with differences under 50% off and 85% right in sign). RPBE met it. Trends between faces are barely tested. No measured case had a halogen, a precursor or a large ligand, or was on Mo or a silicide.", "Against 9 binding energies of H, O and small molecules on Ru, Rh and Ir, derived from measurements, the mean absolute error was 0.33 eV (29% of the mean size) in rev-vdW-DF2, 0.49 (43%) in r²SCAN+rVV10, 0.33 (29%) in optB88-vdW and 0.29 (25%) in RPBE. In rev-vdW-DF2, all of them were too strong. RPBE's error is mostly that of NH₃ and two alkanes, which it binds too weakly or not at all. In rev-vdW-DF2, 7 differences between them of over 0.2 eV (0.61 on average) were 25% off, and 100% had the right sign. So rev-vdW-DF2 missed our pass mark (0.2 eV and 25%, with differences under 50% off and 85% right in sign). Trends between faces are barely tested. No measured case had a halogen, a precursor or a large ligand, or was on Mo or a compound."], "this_network": {"fragments": 84, "steps": {"with a saddle": 168, "with no saddle on their lowest proposed path": 5, "with an estimated top": 4, "left out for want of a value": 1}, "layers": 13, "left_out": ["Hf(N(CH3)2)4(NH3)* → Hf(HN(CH3)2)(N(CH3)2)3(NH2)*"]}, "how_steps_are_given": "Each functional's list is the reaction energy and the barrier (electronic, in eV), and log10 of the rate constant per second at 200, 300 and 400 °C. All are for the bare face, and count from reactants that lie apart, so crowding changes them. A rate is the constant times each reactant's coverage, and a landing's is for one site at its dose's pressure. The bonds and the prefactor are rev-vdW-DF2's, and the prefactor goes with the electronic barrier at 300 °C. The lists of fastest steps rank only scissions, chosen transfers and desorption, and not additions or most other reverse steps, which may be faster.", "cycle": {"simulation": "rev-vdW-DF2's at 300 °C", "outcome": "self-limited growth, off the film's composition, with solid C favoured", "its last cycle's balance for each Hf atom, to two figures, without traces but with side reactions, which an endless supply of gas can make huge": "Hf(N(CH3)2)4(g) + 2.3 NH3(g) → 0.33 Hf3N4(s) + 3.2 CH3NCH2(g) + 0.11 C2H4(g) + 0.046 CH2NH(g) + 1.3 HCN(g) + 6.3 H2(g) + 0.19 N2(g)", "route": "One closed route along that cycle's net flows, for one unit of Hf3N4. Others run beside it, so its net reaction needn't be the balance.", "net": {"reaction": "3 Hf(N(CH3)2)4(g) + 4 NH3(g) → Hf3N4(s) + 12 CH3NCH2(g) + 12 H2(g)", "electronic energy, and free energy at 200, 300 and 400 °C with each gas at 1 bar, in eV": {"rev-vdW-DF2": [11.45, -2.25, -4.43, -6.64], "r²SCAN+rVV10": [12.87, -0.83, -3.01, -5.23], "optB88-vdW": [11.32, -2.38, -4.57, -6.78], "RPBE": [11.34, -2.35, -4.54, -6.75]}, "agreement": "The functionals agree on the sign at 300 °C, where they differ by up to 1.56 eV, or 38% of its mean size."}, "doses": [{"dose": "Hf(N(CH3)2)4", "sum": "3 Hf(N(CH3)2)4(g) + 3 NH* → 3 HfN(s) + 12 CH3NCH2(g) + 15/2 H2(g)", "steps": [{"step": "Hf(N(CH3)2)4(g) → Hf(N(CH3)2)4*", "times": "3", "rev-vdW-DF2": [-3.17, 0.0, 3.6, 3.6, 3.6], "r²SCAN+rVV10": [-3.81, 0.0, 3.6, 3.6, 3.6], "optB88-vdW": [-3.47, 0.0, 3.6, 3.6, 3.6], "RPBE": [-0.12, 0.0, -6.0, -6.0, -6.0]}, {"step": "Hf(N(CH3)2)4* → Hf(CH3NCH2)(N(CH3)2)3* + H*", "times": "3", "rev-vdW-DF2": [-0.67, 0.41, 9.3, 9.8, 10.2], "r²SCAN+rVV10": [-1.0, 0.29, 10.6, 10.9, 11.1], "optB88-vdW": [-0.76, 0.42, 9.3, 9.8, 10.2], "RPBE": [-0.7, 0.45, 8.9, 9.5, 9.9], "bonds_at_the_saddle": "C–H 1.45 Å", "log10_prefactor": 13.4}, {"step": "Hf(CH3NCH2)(N(CH3)2)3* → Hf(N(CH3)2)3* + CH3NCH2*", "times": "3", "note": "Its lowest proposed path had no saddle. Any further barrier is the height of a pose on that path over the lowest one.", "rev-vdW-DF2": [0.69, 1.29, -0.5, 1.9, 3.5], "r²SCAN+rVV10": [0.59, 1.31, -0.6, 1.7, 3.4], "optB88-vdW": [0.59, 1.24, 0.0, 2.3, 3.9], "RPBE": [0.11, 1.24, 0.0, 2.3, 3.9], "log10_prefactor": 13.2}, {"step": "Hf(N(CH3)2)3* + NH* → Hf(N(CH3)2)3(NH)*", "times": "3", "rev-vdW-DF2": [-1.92, 0.2, 9.9, 10.2, 10.5], "r²SCAN+rVV10": [-1.89, 0.28, 9.1, 9.6, 9.9], "optB88-vdW": [-1.84, 0.25, 9.4, 9.8, 10.1], "RPBE": [-1.67, 0.52, 6.5, 7.5, 8.1], "bonds_at_the_saddle": "Hf–N 3.54 Å", "log10_prefactor": 12.0}, {"step": "Hf(N(CH3)2)3(NH)* → Hf(N(CH3)2)2(NH)* + N(CH3)2*", "times": "3", "rev-vdW-DF2": [0.49, 1.0, 2.3, 4.2, 5.5], "r²SCAN+rVV10": [0.4, 1.06, 1.7, 3.6, 5.0], "optB88-vdW": [0.47, 1.0, 2.3, 4.2, 5.5], "RPBE": [0.55, 0.95, 2.8, 4.6, 5.9], "bonds_at_the_saddle": "Hf–N 3.40 Å", "log10_prefactor": 13.0}, {"step": "Hf(N(CH3)2)2(NH)* → Hf(N(CH3)2)2N* + H*", "times": "3", "rev-vdW-DF2": [-0.07, 1.32, -0.2, 2.0, 3.5], "r²SCAN+rVV10": [-0.19, 1.44, -1.6, 0.9, 2.6], "optB88-vdW": [-0.2, 1.32, -0.2, 2.0, 3.6], "RPBE": [-0.17, 1.41, -1.2, 1.2, 2.9], "bonds_at_the_saddle": "N–H 1.52 Å", "log10_prefactor": 13.6}, {"step": "Hf(N(CH3)2)2N* → Hf(N(CH3)2)N* + N(CH3)2*", "times": "3", "rev-vdW-DF2": [1.08, 1.4, -1.6, 0.9, 2.7], "r²SCAN+rVV10": [1.05, 1.48, -2.5, 0.2, 2.1], "optB88-vdW": [1.04, 1.39, -1.5, 1.0, 2.8], "RPBE": [0.72, 1.41, -1.8, 0.8, 2.6], "bonds_at_the_saddle": "Hf–N 3.52 Å", "log10_prefactor": 13.2}, {"step": "Hf(N(CH3)2)N* → HfN* + N(CH3)2*", "times": "3", "rev-vdW-DF2": [0.63, 0.94, 3.2, 4.9, 6.1], "r²SCAN+rVV10": [0.68, 0.97, 2.8, 4.6, 5.8], "optB88-vdW": [0.58, 0.91, 3.6, 5.2, 6.3], "RPBE": [0.31, 0.86, 4.0, 5.6, 6.6], "bonds_at_the_saddle": "Hf–N 3.29 Å", "log10_prefactor": 13.1}, {"step": "N(CH3)2* → CH3NCH2* + H*", "times": "9", "rev-vdW-DF2": [0.17, 0.8, 4.2, 5.6, 6.5], "r²SCAN+rVV10": [-0.11, 0.85, 3.7, 5.1, 6.1], "optB88-vdW": [0.03, 0.78, 4.5, 5.8, 6.7], "RPBE": [0.11, 0.99, 2.2, 3.9, 5.1], "bonds_at_the_saddle": "C–H 2.09 Å", "log10_prefactor": 12.6}, {"step": "CH3NCH2* → CH3NCH2(g)", "times": "12", "rev-vdW-DF2": [1.97, 1.97, -3.6, 0.0, 2.5], "r²SCAN+rVV10": [2.43, 2.43, -8.5, -4.1, -1.0], "optB88-vdW": [2.15, 2.15, -5.5, -1.6, 1.1], "RPBE": [1.34, 1.34, 3.1, 5.5, 7.2], "log10_prefactor": 17.3}, {"step": "HfN* → HfN(s), as at a kink, with no saddle by assumption", "times": "3", "reaction_energy_eV": {"rev-vdW-DF2": -3.27, "r²SCAN+rVV10": -3.31, "optB88-vdW": -3.12, "RPBE": -2.89}}, {"step": "2 H* → H2*", "times": "15/2", "rev-vdW-DF2": [0.57, 1.15, 0.9, 3.0, 4.5], "r²SCAN+rVV10": [0.92, 1.37, -1.5, 1.1, 2.9], "optB88-vdW": [0.73, 1.28, -0.5, 1.8, 3.5], "RPBE": [0.76, 1.35, -1.2, 1.3, 3.0], "bonds_at_the_saddle": "H–H 1.17 Å", "log10_prefactor": 13.1}, {"step": "H2* → H2(g)", "times": "15/2", "rev-vdW-DF2": [0.15, 0.15, 12.4, 12.5, 12.6], "r²SCAN+rVV10": [0.22, 0.22, 11.7, 11.9, 12.1], "optB88-vdW": [0.16, 0.16, 12.3, 12.5, 12.5], "RPBE": [-0.05, 0.0, 13.0, 13.1, 13.1], "log10_prefactor": 13.9}]}, {"dose": "NH3", "sum": "3 HfN(s) + 4 NH3(g) → Hf3N4(s) + 9/2 H2(g) + 3 NH*", "steps": [{"step": "NH3(g) → NH3*", "times": "4", "rev-vdW-DF2": [-1.07, 0.0, 5.3, 5.2, 5.2], "r²SCAN+rVV10": [-1.17, 0.0, 5.3, 5.2, 5.2], "optB88-vdW": [-1.11, 0.0, 5.3, 5.2, 5.2], "RPBE": [-0.59, 0.0, 5.3, 5.2, 5.2]}, {"step": "NH3* → NH2* + H*", "times": "9", "rev-vdW-DF2": [-0.43, 1.02, 2.7, 4.3, 5.4], "r²SCAN+rVV10": [-0.74, 0.99, 3.0, 4.5, 5.6], "optB88-vdW": [-0.59, 1.06, 2.3, 4.0, 5.2], "RPBE": [-0.46, 1.06, 2.2, 3.9, 5.1], "bonds_at_the_saddle": "N–H 1.46 Å", "log10_prefactor": 13.3}, {"step": "2 H* → H2*", "times": "9/2", "values": "as above"}, {"step": "H2* → H2(g)", "times": "9/2", "values": "as above"}, {"step": "2 NH2* → NH3* + NH*", "times": "5", "rev-vdW-DF2": [1.08, 1.08, 3.5, 5.6, 7.1], "r²SCAN+rVV10": [1.15, 1.15, 2.7, 5.0, 6.6], "optB88-vdW": [1.06, 1.06, 3.7, 5.8, 7.3], "RPBE": [0.8, 0.8, 6.5, 8.1, 9.2], "bonds_at_the_saddle": "N–H 1.41 Å, N–H 1.25 Å", "log10_prefactor": 15.1}, {"step": "2 NH* → NH2* + N*", "rev-vdW-DF2": [0.31, 0.72, 5.0, 6.1, 6.9], "r²SCAN+rVV10": [0.36, 0.76, 4.6, 5.8, 6.7], "optB88-vdW": [0.39, 0.82, 3.9, 5.3, 6.2], "RPBE": [0.72, 1.11, 0.9, 2.7, 4.0], "bonds_at_the_saddle": "N–H 1.33 Å, N–H 1.31 Å", "log10_prefactor": 12.5}, {"step": "3 HfN(s) + N* → Hf3N4(s)", "reaction_energy_eV": {"rev-vdW-DF2": -1.29, "r²SCAN+rVV10": -1.35, "optB88-vdW": -1.24, "RPBE": -0.97}}]}]}, "competing_reactions": {"fastest_steps_of_each_reactant_and_ligand": {"Hf(N(CH3)2)4*": [{"step": "Hf(N(CH3)2)4* → Hf(CH3NCH2)(N(CH3)2)3* + H*", "values": "as above"}, {"step": "Hf(N(CH3)2)4* → Hf(N(CH3)2)3* + N(CH3)2*", "rev-vdW-DF2": [-0.15, 0.64, 6.6, 7.8, 8.5], "r²SCAN+rVV10": [-0.3, 0.58, 7.3, 8.3, 9.0], "optB88-vdW": [-0.2, 0.63, 6.8, 7.9, 8.7], "RPBE": [-0.7, 0.6, 7.1, 8.1, 8.9], "bonds_at_the_saddle": "Hf–N 3.54 Å", "log10_prefactor": 13.4}, {"step": "Hf(N(CH3)2)4* + H* → Hf(N(CH3)2)3* + HN(CH3)2*", "note": "Its top is the highest of several saddles.", "rev-vdW-DF2": [0.29, 1.6, -5.5, -2.5, -0.4], "r²SCAN+rVV10": [0.42, 1.75, -7.1, -3.8, -1.5], "optB88-vdW": [0.4, 1.76, -7.2, -3.9, -1.5], "RPBE": [-0.02, 1.73, -6.9, -3.6, -1.3], "bonds_at_the_saddle": "Hf–N 2.26 Å, N–H 1.25 Å", "log10_prefactor": 11.6}, {"step": "Hf(N(CH3)2)4* → Hf(N(CH3)2)4(g)", "rev-vdW-DF2": [3.17, 3.17, -9.9, -4.2, -0.2], "r²SCAN+rVV10": [3.81, 3.81, -16.7, -9.8, -5.0], "optB88-vdW": [3.47, 3.47, -13.1, -6.8, -2.4], "RPBE": [0.12, 0.12, 13.0, 13.1, 13.1], "log10_prefactor": 23.7}], "NH3*": [{"step": "NH3* + NH* → 2 NH2*", "rev-vdW-DF2": [-1.08, 0.0, 13.0, 13.1, 13.1], "r²SCAN+rVV10": [-1.15, 0.0, 13.0, 13.1, 13.1], "optB88-vdW": [-1.06, 0.0, 13.0, 13.1, 13.1], "RPBE": [-0.8, 0.0, 13.0, 13.1, 13.1], "bonds_at_the_saddle": "N–H 1.41 Å, N–H 1.25 Å", "log10_prefactor": 13.1}, {"step": "NH3* + N* → NH2* + NH*", "rev-vdW-DF2": [-1.4, 0.0, 13.0, 13.1, 13.1], "r²SCAN+rVV10": [-1.51, 0.0, 13.0, 13.1, 13.1], "optB88-vdW": [-1.45, 0.0, 13.0, 13.1, 13.1], "RPBE": [-1.52, 0.0, 13.0, 13.1, 13.1], "bonds_at_the_saddle": "N–H 1.44 Å, N–H 1.26 Å", "log10_prefactor": 13.1}, {"step": "N(CH3)2* + NH3* → HN(CH3)2* + NH2*", "rev-vdW-DF2": [0.01, 0.01, 10.0, 10.2, 10.3], "r²SCAN+rVV10": [-0.01, 0.0, 10.3, 10.4, 10.5], "optB88-vdW": [0.01, 0.01, 10.1, 10.2, 10.4], "RPBE": [0.22, 0.22, 7.8, 8.4, 8.8], "bonds_at_the_saddle": "N–H 1.31 Å, N–H 1.33 Å", "log10_prefactor": 10.3}, {"step": "NH3* → NH3(g)", "rev-vdW-DF2": [1.07, 1.07, 4.5, 6.3, 7.5], "r²SCAN+rVV10": [1.17, 1.17, 3.4, 5.4, 6.7], "optB88-vdW": [1.11, 1.11, 4.1, 5.9, 7.2], "RPBE": [0.59, 0.59, 9.6, 10.5, 11.1], "log10_prefactor": 15.7}, {"step": "NH3* → NH2* + H*", "values": "as above"}], "N(CH3)2*": [{"step": "N(CH3)2* + NH3* → HN(CH3)2* + NH2*", "values": "as above"}, {"step": "N(CH3)2* → CH3NCH2* + H*", "values": "as above"}]}, "the_precursor_alone": {"about": "One dose and purge of the precursor on the clean face at 400 °C, in rev-vdW-DF2's simulation.", "gases_given_off_less_taken_up_per_nm2": {"H2(g)": 13, "CH3NCH2(g)": 5.4, "HCN(g)": 3.4, "Hf(N(CH3)2)4(g)": -3.2, "C2H4(g)": 2.6, "CH3(g)": 0.58, "C2H2(g)": 0.07}, "left_on_each_nm2": {"CN*": 2.7, "Hf*": 2.5, "Hf(CH3NCH2)(N(CH3)2)*": 0.58, "CH3*": 0.11}, "one_of_its_routes": "Hf(N(CH3)2)4(g) → Hf(CH3NCH2)(N(CH3)2)* + 2 CH3NCH2(g) + 3/2 H2(g)", "steps": [{"step": "Hf(N(CH3)2)4(g) → Hf(N(CH3)2)4*", "values": "as above"}, {"step": "Hf(N(CH3)2)4* → Hf(CH3NCH2)(N(CH3)2)3* + H*", "values": "as above"}, {"step": "Hf(CH3NCH2)(N(CH3)2)3* → Hf(N(CH3)2)3* + CH3NCH2*", "values": "as above"}, {"step": "Hf(N(CH3)2)3* → Hf(N(CH3)2)2* + N(CH3)2*", "rev-vdW-DF2": [0.11, 1.05, 2.1, 4.1, 5.4], "r²SCAN+rVV10": [0.07, 1.09, 1.7, 3.7, 5.2], "optB88-vdW": [0.07, 1.04, 2.2, 4.2, 5.5], "RPBE": [0.14, 0.9, 3.7, 5.4, 6.6], "bonds_at_the_saddle": "Hf–N 3.33 Å", "log10_prefactor": 13.3}, {"step": "Hf(N(CH3)2)2* → Hf(CH3NCH2)(N(CH3)2)* + H*", "rev-vdW-DF2": [0.07, 0.58, 8.0, 8.8, 9.4], "r²SCAN+rVV10": [-0.16, 0.57, 8.0, 8.9, 9.5], "optB88-vdW": [-0.02, 0.64, 7.4, 8.3, 9.0], "RPBE": [-0.31, 0.58, 8.0, 8.8, 9.4], "bonds_at_the_saddle": "C–H 1.51 Å", "log10_prefactor": 13.9}, {"step": "N(CH3)2* → CH3NCH2* + H*", "values": "as above"}, {"step": "CH3NCH2* → CH3NCH2(g)", "times": "2", "values": "as above"}, {"step": "2 H* → H2*", "times": "3/2", "values": "as above"}, {"step": "H2* → H2(g)", "times": "3/2", "values": "as above"}]}, "by_thermodynamics": {"about": "Each reactant's most favourable overall reaction by itself or with the film, whatever its rate, among the calculated solids and this network's gases, by rev-vdW-DF2's free energy at 300 °C.", "Hf(N(CH3)2)4": {"reaction": "8 HfN(s) + Hf(N(CH3)2)4(g) → 3 Hf3N4(s) + 2 C(s) + 6 CH4(g)", "electronic energy, and free energy at 200, 300 and 400 °C with each gas at 1 bar, in eV": {"rev-vdW-DF2": [-6.84, -9.88, -10.42, -10.93], "r²SCAN+rVV10": [-8.28, -11.33, -11.86, -12.38], "optB88-vdW": [-7.22, -10.26, -10.79, -11.31], "RPBE": [-5.76, -8.8, -9.34, -9.85]}, "agreement": "The functionals agree on the sign at 300 °C, where they differ by up to 2.52 eV, or 24% of its mean size."}, "NH3": {"reaction": "3 HfN(s) + NH3(g) → Hf3N4(s) + 3/2 H2(g)", "electronic energy, and free energy at 200, 300 and 400 °C with each gas at 1 bar, in eV": {"rev-vdW-DF2": [-0.07, -0.45, -0.47, -0.5], "r²SCAN+rVV10": [-0.35, -0.73, -0.75, -0.77], "optB88-vdW": [-0.27, -0.65, -0.67, -0.69], "RPBE": [0.44, 0.06, 0.04, 0.02]}, "agreement": "The functionals disagree on the sign at 300 °C, where they differ by up to 0.79 eV, or 164% of its mean size."}}, "decomposition_in_the_gas": {"method": "Single points in Gaussian bases in our DFT code, on PBE0-D3(BJ) structures, for the single steps that a search with the learned potential OrbMol-v2 found likeliest. Saddles have transition-state theory's rates, and bonds that break without one a ceiling, from rejoining at every collision. The rates are for 10 Pa of the vapour in 100 Pa of N2, and are forward ones alone, so less is lost where the products rejoin. Surfaces, chains and routes of several steps aren't counted, and can be far faster. Against 5 measured rates of silanes' and aluminium alkyls' eliminations at high pressure, the rates were off by a mean factor of 18.1 in ωB97M-V, 19.8 in PBE0-D3(BJ) and 86.0 in r²SCAN-D4. As free-energy barriers, in ωB97M-V, 8 differences between them of over 0.2 eV (0.68 on average) were 29% off, and 100% had the right sign. So ωB97M-V missed our pass mark (tenfold, with differences under 50% off and 85% right in sign). No transition metal's rate was checked, nor the slowing at low pressure. These rates aren't in the simulation.", "Hf(N(CH3)2)4": {"fastest_at_400_°C": "Hf(N(CH3)2)4 → HfH(N(CH3)2)3 + CH3NCH2", "log10 of the calculated channels' forward rate per second at 200, 300 and 400 °C": {"ωB97M-V": [-6.4, -2.9, -0.3], "PBE0-D3(BJ)": [-7.8, -3.7, -0.5], "r²SCAN-D4": [-6.8, -3.3, -0.6], "ωB97M(2)": [-6.7, -3.2, -0.6]}}, "NH3": {"fastest_at_400_°C": "NH3 → NH2 + H", "log10 of a ceiling on the calculated channels' forward rate per second at 200, 300 and 400 °C": {"ωB97M-V": [-38.2, -29.6, -23.6], "PBE0-D3(BJ)": [-36.8, -28.6, -22.7], "r²SCAN-D4": [-36.3, -28.1, -22.3], "ωB97M(2)": [-38.4, -29.8, -23.8], "CCSD(T)": [-37.9, -29.4, -23.5]}}}}, "simulated_growth": {"about": "Simulated every 25 °C. Growth is the metal's atoms a nm² in the last cycle, and counts from 0.15. It's unlimited, as in chemical vapour deposition, if it's over 30 or if a dose of the precursor by itself still deposits over a quarter as much after 200 to 1,900 s of it, on the shared steps, which lack any traps or routes that this cycle's add. That deposit may then still be changing, by tenfold or more. What one reactant deposits otherwise is named at about that share, and etching is a net loss of the metal. Such rates assume an endless supply of gas. Self-limited growth needn't be saturated, since the cycle may clear the residues that stop a reactant by itself. A window is where growth is self-limited, the metal's share of the deposit is within 9 at.% of the film's, the precursor doesn't go on depositing with its residues, and no foreign solid is named. One is named only if it's favoured at the end of every dose (in unlimited growth, of the precursor's), among the elements and the incomplete set of compounds, nearly all binary, that were calculated. The face also has to hold over one atom a nm² of each of its foreign elements, even if only in whole ligands, so a solid may be favoured within a window too. Of several, the one that gains most for each of its atoms is named, though another may be more stable. Here a deposit with over 7 N for 6 Hf is off the film's composition too, since Hf3N4 would otherwise count as HfN. All four functionals put every checked deposition from a halide, a carbonyl or RuO4 too far uphill, by about half of its enthalpy's mean size, so a lack of growth, or etching, may be false even where they agree.", "doubt": "On a nitride the model has only some of the states through which a real cycle may run, and the metal has to lose its halogens and organic ligands before it joins the film. That can decide the outcome, so a lack of growth may be false. In rev-vdW-DF2 a deposit of another composition grows at 225 to 650 °C, which doesn't count as the film. At 225 °C the solids gain 1.3 N for each Hf. What the precursor deposits by itself may be the film, or a solid that would soon cover the face, though it grows at this face's rates. The precursor's carbon has no sink in the model's main runs, so any that stays shuts the face, and limits the growth by assumption. A lack of deposition by the precursor alone, or a window's upper end, is therefore no sign that it's stable. In the other limit, if its carbon can also become graphite with no barrier, which may be too easy, the precursor alone first goes on depositing at 350 °C in rev-vdW-DF2. Only bare C atoms and chains become graphite, so any other fragments can jam the face, and delay that by over 100 K. Near or below the simulated amounts of NH2*, DFT's layers rebuild the face or react, so their saturation is unsure, and a real face may go on reacting.", "rev-vdW-DF2": {"outcomes": {"50 to 150 °C": "no growth of HfN", "175 to 200 °C": "no growth of HfN, with solid C favoured", "225 to 300 °C": "self-limited growth, off the film's composition, with solid C favoured", "325 to 350 °C": "self-limited growth, off the film's composition", "375 to 550 °C": "unlimited growth, off the film's composition, with solid C favoured", "575 to 650 °C": "unlimited growth, off the film's composition, with solid HfC favoured"}, "°C": [100, 150, 200, 250, 300, 350, 400], "Hf in a cycle": [0, 0, 0.056, 0.38, 3.8, 2.4, 3.1], "N in a cycle": [0, 0, 0.074, 0.51, 5.1, 3.1, 4.2], "Hf from the precursor alone, with no sink for its carbon": [0, 0, 0, 0, 0, 0.32, 2.5], "Hf from the precursor alone, if its residues can form solids, and its carbon graphite, with no barrier": [0, 0, 0, 0, 0, 0.32, 2.5], "C left in broken ligands by its first dose": [2.9, 2.9, 3.2, 4.5, 4.4, 4.5, 4.1], "at_200_°C_where_the_cycles_give_no_growth": {"left_on_each_nm2": {"NH2*": 8.8, "CN*": 1.3, "Hf(N(CH3)2)3(NH)*": 0.9, "NH*": 0.41}, "most_limiting_step": "CH3NCH2* → CH3NCH2(g), in the dose and purge of Hf(N(CH3)2)4. Its barrier on the bare face is 1.97 eV. Made ten times faster both ways, it raises the growth a few cycles later from 0.056 to 0.093, the most of 30 tried that pile up no residue. Over the last 20 of 200 more cycles the mean growth is 0.09 with that haste, and 0.056 without."}}, "r²SCAN+rVV10": {"outcomes": {"50 to 125 °C": "no growth of HfN", "150 to 175 °C": "no growth of HfN, with solid C favoured", "200 °C": "no growth of HfN", "225 to 300 °C": "no growth of HfN, with solid C favoured", "325 to 375 °C": "self-limited growth, off the film's composition", "400 to 500 °C": "unlimited growth, off the film's composition, with solid C favoured", "525 to 650 °C": "unlimited growth, off the film's composition, with solid HfC favoured"}, "°C": [100, 150, 200, 250, 300, 350, 400], "Hf in a cycle": [0, 0, 0.0082, 0.032, 0.1, 1.1, 2.5], "N in a cycle": [0, 0, 0.011, 0.043, 0.13, 1.5, 3.3], "Hf from the precursor alone, with no sink for its carbon": [0, 0, 0, 0, 0, 0.086, 0.82], "Hf from the precursor alone, if its residues can form solids, and its carbon graphite, with no barrier": [0, 0, 0, 0, 0, 0.086, 0.82], "C left in broken ligands by its first dose": [2.9, 2.9, 3.0, 5.5, 4.8, 4.8, 4.6], "at_300_°C_where_the_cycles_give_no_growth": {"left_on_each_nm2": {"CN*": 5.8, "NH2*": 5.3, "NH*": 2.4, "H*": 0.14}, "most_limiting_step": "HCN* → HCN(g), in the dose and purge of Hf(N(CH3)2)4. Its barrier on the bare face is 2.22 eV. Made ten times faster both ways, it raises the growth a few cycles later from 0.1 to 0.4, the most of 35 tried that pile up no residue. Over the last 20 of 200 more cycles the mean growth is 0.4 with that haste, and 0.1 without."}}, "optB88-vdW": {"outcomes": {"50 to 150 °C": "no growth of HfN", "175 to 250 °C": "no growth of HfN, with solid C favoured", "275 °C": "self-limited growth, off the film's composition, with solid C favoured", "300 to 325 °C": "self-limited growth, off the film's composition", "350 to 500 °C": "unlimited growth, off the film's composition, with solid C favoured", "525 to 650 °C": "unlimited growth, off the film's composition, with solid HfC favoured"}, "°C": [100, 150, 200, 250, 300, 350, 400], "Hf in a cycle": [0, 0, 0.023, 0.13, 1.8, 3.1, 5.5], "N in a cycle": [0, 0, 0.03, 0.18, 2.4, 4.1, 7.3], "Hf from the precursor alone, with no sink for its carbon": [0, 0, 0, 0, 0.086, 1.0, 5.4], "Hf from the precursor alone, if its residues can form solids, and its carbon graphite, with no barrier": [0, 0, 0, 0, 0.086, 1.0, 5.4], "C left in broken ligands by its first dose": [2.9, 2.9, 3.4, 4.6, 4.5, 4.5, 4.2], "at_250_°C_where_the_cycles_give_no_growth": {"left_on_each_nm2": {"NH2*": 5.7, "CN*": 5.5, "NH*": 1.9, "H*": 0.13}, "most_limiting_step": "HCN* → HCN(g), in the dose and purge of Hf(N(CH3)2)4. Its barrier on the bare face is 1.94 eV. Made ten times faster both ways, it raises the growth a few cycles later from 0.13 to 0.26, the most of 31 tried that pile up no residue. Over the last 20 of 200 more cycles the mean growth is 0.26 with that haste, and 0.13 without."}}, "RPBE": {"outcomes": {"50 to 650 °C": "no growth of HfN"}, "°C": [100, 150, 200, 250, 300, 350, 400], "Hf in a cycle": [0, 0, 0, 0, 0, 0, 0], "N in a cycle": [0, 0.017, 0, 0, 0, 0, 0], "Hf from the precursor alone, with no sink for its carbon": [0, 0, 0, 0, 0, 0, 0], "Hf from the precursor alone, if its residues can form solids, and its carbon graphite, with no barrier": [0, 0, 0, 0, 0, 0, 0], "C left in broken ligands by its first dose": [0, 0, 0, 0, 0, 0, 0], "at_400_°C_where_the_cycles_give_no_growth": {"left_on_each_nm2": {"NH*": 0.51}, "most_limiting_step": "Hf(N(CH3)2)4* → Hf(CH3NCH2)(N(CH3)2)3* + H*, in the dose and purge of Hf(N(CH3)2)4. Its barrier on the bare face is 0.45 eV. Made ten times faster both ways, it raises the growth a few cycles later from 2e-08 to 1.9e-07, the most of 50 tried that pile up no residue. Over the last 20 of 200 more cycles the mean growth is 1.9e-07 with that haste, and 2e-08 without."}}, "rev-vdW-DF2, if every adsorbate crowds every other": {"50 to 200 °C": "no growth of HfN", "225 to 350 °C": "self-limited growth, off the film's composition", "375 to 575 °C": "unlimited growth, off the film's composition, with solid C favoured", "600 to 650 °C": "unlimited growth, off the film's composition, with solid HfC favoured"}}, "one_simulated_cycle": {"about": "Cycle 5 of rev-vdW-DF2's simulation at 300 °C, on each nm². Only the largest amounts are given.", "doses": [{"dose": "Hf(N(CH3)2)4", "gases_given_off_less_taken_up": {"CH3NCH2(g)": 11, "H2(g)": 6.9, "HCN(g)": 4.2, "Hf(N(CH3)2)4(g)": -3.8, "NH3(g)": 1.4, "C2H4(g)": 0.24, "CH2NH(g)": 0.055}, "left_after_its_purge": {"Hf(CH3NCH2)(N(CH3)2)*": 1.5, "CN*": 1.1, "CH3*": 0.21}, "change_in_solids": {"HfN(s)": 1.3, "Hf3N4(s)": 0.33}}, {"dose": "NH3", "gases_given_off_less_taken_up": {"H2(g)": 17, "NH3(g)": -10, "CH3NCH2(g)": 0.81, "N2(g)": 0.73, "HCN(g)": 0.67, "C2H4(g)": 0.17, "CH2NH(g)": 0.12}, "left_after_its_purge": {"CN*": 4.5, "NH2*": 2.3, "NH*": 1.8}, "change_in_solids": {"HfN(s)": -1.3, "Hf3N4(s)": 0.94}}]}, "simulated_window_up_to_400_°C": {"rev-vdW-DF2": "none", "r²SCAN+rVV10": "none", "optB88-vdW": "none", "RPBE": "none", "agreement": "No functional has one.", "rev-vdW-DF2, if every adsorbate crowds every other": "none", "rev-vdW-DF2, if the steps whose tops weren't found have no barrier": "none", "self-limited growth, without the window's other conditions": {"rev-vdW-DF2": "225 to 350 °C", "r²SCAN+rVV10": "325 to 375 °C", "optB88-vdW": "275 to 325 °C", "RPBE": "none"}}}